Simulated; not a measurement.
{"formula": "LaY2Ni", "space_group": "Cmcm", "property": "plasma frequency and Fermi velocity", "method": {"name": "r²SCAN", "program": "The DFT code and BoltzTraP2 26.3.1", "known_error": "In our tests on 28 metals, its plasma frequencies missed the measured ones by 13% in the median and were mostly too high, most of all in the magnets Fe and FeSn, at 1.7 and 2.6 times the measured."}, "notes": ["BoltzTraP2 interpolated the bands from 460 irreducible k-points. The sums over the Fermi surface are at 300 K, without spin–orbit coupling. The plasma frequency is Drude's, unscreened. All electrons are taken to have one mean free path λ, which isn't calculated. Correlations that make electrons heavier are left out.", "These are the figures of the magnetic order that is given, and can change much with that order."], "caution": "The crystal's structure or ground state is in some doubt; see the notes after the results.", "structure": {"cell": {"a": 3.682, "b": 12.539, "c": 9.82}, "sites": [["La", "4c", 0, 0.0857, 0.25], ["Y", "8f", 0, 0.3571, 0.0729], ["Ni", "4c", 0, 0.7599, 0.25]], "relaxed_in": "r²SCAN", "starting_structure": "a calculated one from the Alexandria database"}, "values": {"plasma_frequency_eV": 2.5, "rms_fermi_velocity_1e5_m_per_s": 2.69, "resistivity_times_mean_free_path_1e-16_ohm_m2": 22.8, "lowest_plasma_frequency_eV": 2.27, "highest_plasma_frequency_eV": 2.81, "resistivity_times_mean_free_path_along_best_axis_1e-16_ohm_m2": 19.0, "resistivity_times_mean_free_path_along_worst_axis_1e-16_ohm_m2": 26.0, "spin_polarisation_of_current_percent": 8}, "ground_state": {"method": "r²SCAN", "program": "dft", "energy_above_hull_meV_per_atom": 38, "magnetic_order": "ferromagnetic", "kind_of_order_is_decided_in_this_method": false}, "notes_on_the_results": {"notes": ["The plasma frequency is 2.81 eV along a, 2.40 along c and 2.27 along b, with a root mean square of 2.50.", "The resistivity times λ is 19.0 × 10⁻¹⁶ Ω m² along a, 24.8 along c and 26.0 along b, with a harmonic mean of 22.8.", "The mean plasma frequency is 1.84 eV for the majority spin and 1.70 eV for the minority spin, which add in squares. In these sums the two spins have 0.61 and 0.33 states per eV and atom, with root-mean-square velocities of 2.45 and 3.07 × 10⁵ m/s. With one relaxation time, the current's spin polarisation is 8%, in favour of the majority spin.", "The remaining notes are on the crystal's structure and ground state.", "Another structure of this formula, one from Alexandria in space group Pnma, lies 31 meV per atom below the crystal.", "DFT often gives a metal weak moments that the real one lacks, so this one's may not be real."]}, "run_times": {"this_property": ["r²SCAN single point with band energies, 5 runs (8 atoms, 432 k-points, spin-polarised): from 25 s (bands at 320 k-points) to 1.9 min (bands at 460 k-points) on 16 vCPUs, summing to 5.2 min.", "BoltzTraP2, band interpolation and Boltzmann transport, 3 runs (8 atoms, 15 bands): from 3 s (88 irreducible k-points) to 4 s (460 irreducible k-points) on 4 vCPUs (Intel Xeon), summing to 11 s.", "Together these used 85 vCPU-minutes."]}}